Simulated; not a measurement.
{"material": "amorphous SiO₂/largely crystalline HfO₂ with an oxide layer of 50% W and 50% Zr", "family": "dipole layers between amorphous silica and largely crystalline hafnia", "design": {"dopant": "W", "codopant": "Zr", "share": 50}, "added_cations_1e14_per_cm2": {"W": 3.63, "Zr": 3.63}, "method": "Learned potentials made this structure. NEP89 quenched the two films, and PET-MAD relaxed them, and then, with every mass set to 25 u, melted the middle of the stack at 5000 K, held it at 3200 K for 4.5 ps, cooled it to 1400 K in 9 ps and then to 100 K, and relaxed it. r²SCAN at 500 eV (PAW, Γ point, dipole correction) then relaxed it for up to 12 steps, towards 0.12 eV/Å. Atoms tagged 0 stayed where the potentials put them, and those tagged 2 moved as one body. The undoped stacks' and crystalline oxides' values were calculated beforehand in the DFT code, with the same PAW files. A threshold shift is the vacuum step of a blank, which is the same stack with a layer of HfO₂, less this stack's.", "check_against_measurements": "This method missed its check: for six elements, differences between mean shifts were 0.32 V off, where 0.25 was allowed and predicting no change gives 0.44. That supports a large change's direction, and not its size. The other quantities are unchecked. No measured shift was compared for W. No measured shift was compared for Zr.", "limits": "There is no silicon channel, gate metal or fixed charge, and the layer was put at the interface by hand. The potentials have no explicit long-range electrostatics. PET-MAD's energies favour large dipoles more than r²SCAN's do, so it probably exaggerates differences between layers. The slab's free faces can set its gap. The melt's height is fixed by an assumed volume for each oxide, which the added thickness mostly repeats.", "note": "This is one small glass. Its step scatters from glass to glass by 0.6 to 1.2 V, depending on the layer, so only the mean of many is a prediction. A state's shares are as the DFT code divides it among the atoms, and another division would give other shares.", "zero_of_the_shifts": "The blank only adds HfO₂ to HfO₂, which should shift nothing, yet its vacuum step lies 0.26 ± 0.05 V from that of the stack with no layer, for an unknown cause. So the zero of these shifts is unsure by about that much, and those from the blank were mostly more negative than the measured ones. This layer's mean shift is negative from the blank and positive from the stack with no layer, so the calculation doesn't show which way it moves a threshold.", "threshold_shift_of_all_cells_V": {"mean": -0.053, "standard_error": 0.065, "cells": 128, "mean_from_the_stack_with_no_layer": 0.211}, "r2SCAN": {"vacuum_step_hafnia_less_silica_eV": -1.268, "slab_gap_eV": 3.427, "highest_filled_state_shares": {"O": 0.95, "Si": 0.0, "Hf": 0.05, "Zr": 0.0, "W": 0.0}, "lowest_empty_state_shares": {"O": 0.4, "Si": 0.01, "Hf": 0.0, "Zr": 0.02, "W": 0.57}, "threshold_shift_V": 0.501, "largest_force_left_eV_per_angstrom": 0.069, "dopants": {"W": {"effective_coordination_number": 3.87, "oxygen_bond_angstrom": 1.776, "share_of_its_oxygens_on_Si": 0.13, "share_of_its_oxygens_on_Hf": 0.33}, "Zr": {"effective_coordination_number": 4.95, "oxygen_bond_angstrom": 2.054, "share_of_its_oxygens_on_Si": 0.18, "share_of_its_oxygens_on_Hf": 0.53}}, "Si_O_Si_bridges": 45, "oxygens_on_one_Si": 6, "O_O_bonds": 0}, "structure_from_the_learned_potentials": {"cell_angstrom": [10.5, 10.5, 30.0], "elements": "O Si Si O O Si Si O O Si O O O O O O Si Si O O O O O Si O O O O O Si O O Si Si Si O O O O O Si O Si O O Si O Si O O O O O O Si Si Si O Si O Si O O O O O Si Si Si O O O O O Hf O O O O O Hf O Hf O Hf O O O O Hf O O O O O Hf O Hf Hf O Hf O O Hf Hf O O O O Hf O O Hf O O Hf Hf O Hf Hf O Hf Hf O O O Hf O O O O Hf O Hf O O Hf Hf O O O O O O O Zr O O O O W Zr O O O W W W O O Zr O O O O O O Zr O O O O", "tags": "1000100101101101111100110000111110100111001011001001100111001011001001112222122121212212112222211222212112121122122112121111112121122112221111111111111111111111111111111111", "positions_angstrom": [[2.221, 2.231, 10.805], [0.858, 0.258, 6.55], [0.683, 7.931, 6.202], [0.767, 7.976, 7.832], [9.144, 3.127, 13.4], [5.648, 7.048, 6.457], [1.409, 3.101, 6.615], [2.369, 10.27, 12.555], [6.904, 7.275, 5.404], [3.122, 2.807, 12.062], [10.361, 9.569, 12.008], [8.52, 2.298, 8.077], [4.667, 2.747, 11.475], [5.13, 0.258, 11.259], [2.857, 6.079, 7.922], [3.078, 2.114, 13.497], [0.611, 7.042, 13.798], [5.053, 1.61, 10.363], [8.848, 7.579, 11.115], [1.765, 8.911, 10.281], [10.346, 3.455, 6.357], [1.143, 9.414, 5.668], [2.573, 4.323, 12.24], [9.192, 9.162, 10.969], [4.306, 6.373, 5.801], [8.108, 4.556, 6.856], [7.948, 8.412, 7.489], [8.141, 2.042, 5.604], [7.806, 9.929, 11.394], [7.664, 2.605, 9.416], [8.423, 5.06, 11.724], [1.596, 5.879, 10.386], [5.162, 6.946, 11.183], [8.178, 8.204, 5.868], [6.249, 9.627, 11.02], [1.36, 10.481, 8.073], [1.685, 6.778, 5.674], [4.003, 1.71, 9.105], [6.301, 9.231, 9.46], [9.766, 7.834, 14.193], [8.206, 0.493, 6.158], [6.148, 6.028, 7.605], [9.171, 3.626, 11.866], [6.993, 0.261, 7.253], [0.412, 5.712, 12.901], [1.448, 9.18, 11.889], [1.627, 2.932, 8.202], [8.802, 3.104, 6.681], [9.852, 9.449, 9.506], [5.395, 8.51, 7.186], [6.852, 3.969, 9.107], [8.501, 2.612, 10.792], [4.027, 6.832, 10.065], [9.749, 0.4, 6.672], [2.838, 5.842, 6.328], [2.759, 2.742, 9.346], [8.116, 6.226, 10.664], [6.504, 6.298, 10.646], [6.639, 9.308, 7.921], [1.596, 1.596, 5.982], [1.201, 4.976, 11.691], [2.412, 4.269, 6.042], [5.572, 8.375, 11.801], [6.501, 1.542, 9.671], [9.667, 7.594, 5.679], [8.064, 9.692, 5.163], [2.96, 5.757, 9.484], [0.899, 9.18, 8.923], [7.376, 5.182, 8.173], [8.48, 5.941, 9.102], [0.164, 3.827, 11.268], [3.44, 4.216, 9.531], [4.634, 6.654, 23.026], [4.304, 8.403, 24.836], [3.156, 10.154, 24.411], [7.113, 4.904, 24.79], [6.036, 4.881, 21.112], [9.557, 8.406, 24.834], [7.156, 10.157, 22.831], [8.507, 8.659, 20.455], [0.492, 1.404, 23.304], [3.335, 4.902, 20.976], [5.749, 4.903, 23.312], [10.205, 8.874, 17.33], [3.159, 3.153, 24.408], [1.861, 4.909, 24.786], [3.611, 3.137, 19.177], [7.162, 6.648, 22.829], [8.465, 1.212, 20.456], [7.209, 10.161, 20.799], [4.632, 3.154, 23.017], [4.63, 10.156, 23.026], [9.883, 6.657, 23.021], [1.86, 1.404, 24.777], [9.556, 4.909, 24.837], [2.077, 10.211, 20.669], [3.306, 8.527, 20.751], [8.412, 6.654, 24.414], [5.747, 1.406, 23.315], [9.554, 1.4, 24.832], [8.41, 3.155, 24.419], [5.571, 4.775, 17.375], [1.906, 3.158, 22.824], [2.246, 3.168, 20.736], [4.778, 4.851, 19.45], [7.162, 3.154, 22.832], [3.332, 1.347, 20.953], [9.882, 3.158, 23.028], [0.762, 1.474, 21.132], [10.141, 8.226, 19.285], [9.876, 10.154, 23.016], [7.115, 8.403, 24.782], [7.426, 3.15, 20.663], [1.906, 10.151, 22.823], [1.911, 6.653, 22.824], [4.721, 1.435, 19.42], [7.483, 6.654, 20.68], [4.301, 1.408, 24.836], [4.847, 8.224, 19.425], [3.158, 6.653, 24.412], [2.749, 1.123, 16.261], [10.069, 4.953, 19.476], [2.236, 6.664, 20.701], [6.128, 6.649, 19.237], [0.79, 4.955, 21.164], [0.528, 10.229, 19.27], [0.497, 4.908, 23.309], [3.132, 4.884, 14.774], [1.863, 8.406, 24.781], [1.18, 9.821, 15.332], [0.769, 8.394, 21.113], [8.41, 10.153, 24.413], [7.113, 1.408, 24.791], [9.599, 9.309, 15.484], [6.038, 8.32, 21.201], [4.303, 4.9, 24.831], [0.496, 8.407, 23.306], [5.745, 8.405, 23.312], [8.563, 4.908, 20.964], [5.995, 1.432, 21.193], [8.835, 3.307, 19.1], [8.887, 6.607, 19.147], [4.797, 10.144, 14.821], [0.895, 3.265, 19.242], [0.918, 6.659, 19.184], [2.888, 0.38, 14.412], [9.295, 0.613, 14.761], [2.601, 4.826, 17.304], [5.833, 10.105, 19.372], [6.067, 3.055, 19.246], [1.306, 4.933, 16.201], [1.48, 0.06, 17.269], [6.09, 4.867, 14.585], [10.391, 4.993, 17.272], [3.061, 10.483, 18.798], [6.918, 4.744, 16.252], [4.503, 5.792, 14.239], [5.74, 9.942, 16.351], [10.427, 1.399, 17.252], [7.834, 6.165, 16.438], [9.581, 2.434, 15.239], [4.95, 8.694, 17.344], [1.655, 7.867, 12.862], [4.551, 6.108, 12.452], [4.501, 7.279, 15.06], [7.97, 3.267, 16.222], [7.457, 9.493, 16.034], [10.111, 1.714, 19.304], [3.643, 6.59, 19.168], [0.888, 3.392, 15.306], [1.227, 6.559, 15.248], [5.59, 0.965, 17.21]]}, "structure_after_r2SCAN": {"cell_angstrom": [10.5, 10.5, 30.0], "elements": "O Si Si O O Si Si O O Si O O O O O O Si Si O O O O O Si O O O O O Si O O Si Si Si O O O O O Si O Si O O Si O Si O O O O O O Si Si Si O Si O Si O O O O O Si Si Si O O O O O Hf O O O O O Hf O Hf O Hf O O O O Hf O O O O O Hf O Hf Hf O Hf O O Hf Hf O O O O Hf O O Hf O O Hf Hf O Hf Hf O Hf Hf O O O Hf O O O O Hf O Hf O O Hf Hf O O O O O O O Zr O O O O W Zr O O O W W W O O Zr O O O O O O Zr O O O O", "tags": "1000100101101101111100110000111110100111001011001001100111001011001001112222122121212212112222211222212112121122122112121111112121122112221111111111111111111111111111111111", "positions_angstrom": [[2.228, 2.274, 10.807], [0.858, 0.258, 6.55], [0.683, 7.931, 6.202], [0.767, 7.976, 7.832], [9.351, 3.198, 13.387], [5.648, 7.048, 6.457], [1.409, 3.101, 6.615], [2.529, 10.293, 12.46], [6.904, 7.275, 5.404], [3.158, 2.851, 12.04], [10.478, 9.558, 12.005], [8.52, 2.298, 8.077], [4.7, 2.777, 11.447], [5.22, 0.286, 11.315], [2.857, 6.079, 7.922], [3.142, 2.14, 13.459], [0.894, 7.081, 13.758], [5.087, 1.61, 10.374], [9.02, 7.534, 11.106], [1.831, 8.923, 10.226], [10.346, 3.455, 6.357], [1.143, 9.414, 5.668], [2.62, 4.37, 12.233], [9.282, 9.135, 10.998], [4.306, 6.373, 5.801], [8.108, 4.556, 6.856], [7.948, 8.412, 7.489], [8.141, 2.042, 5.604], [7.864, 9.841, 11.429], [7.689, 2.62, 9.429], [8.423, 5.066, 11.709], [1.653, 5.921, 10.366], [5.265, 6.931, 11.135], [8.178, 8.204, 5.868], [6.295, 9.619, 11.037], [1.36, 10.481, 8.073], [1.685, 6.778, 5.674], [4.01, 1.679, 9.133], [6.318, 9.272, 9.465], [10.115, 7.9, 14.271], [8.206, 0.493, 6.158], [6.148, 6.028, 7.605], [9.24, 3.662, 11.847], [6.993, 0.261, 7.253], [0.505, 5.772, 12.897], [1.576, 9.206, 11.831], [1.627, 2.932, 8.202], [8.802, 3.104, 6.681], [9.875, 9.464, 9.52], [5.395, 8.51, 7.186], [6.852, 3.969, 9.107], [8.545, 2.633, 10.796], [4.097, 6.795, 10.062], [9.749, 0.4, 6.672], [2.838, 5.842, 6.328], [2.772, 2.736, 9.338], [8.226, 6.231, 10.617], [6.632, 6.442, 10.508], [6.639, 9.308, 7.921], [1.596, 1.596, 5.982], [1.256, 5.029, 11.67], [2.412, 4.269, 6.042], [5.573, 8.369, 11.79], [6.533, 1.552, 9.684], [9.667, 7.594, 5.679], [8.064, 9.692, 5.163], [3.006, 5.753, 9.473], [0.899, 9.18, 8.923], [7.376, 5.182, 8.173], [8.559, 5.889, 9.061], [0.196, 3.925, 11.192], [3.468, 4.206, 9.503], [5.248, 6.885, 22.924], [4.918, 8.635, 24.735], [3.769, 10.385, 24.309], [7.726, 5.135, 24.689], [6.632, 5.107, 21.004], [10.171, 8.638, 24.732], [7.769, 10.389, 22.729], [9.082, 8.875, 20.401], [1.105, 1.636, 23.202], [3.927, 5.123, 20.862], [6.362, 5.135, 23.21], [10.658, 9.082, 17.307], [3.772, 3.385, 24.306], [2.474, 5.141, 24.685], [4.198, 3.356, 19.072], [7.775, 6.879, 22.727], [9.052, 1.418, 20.351], [7.779, 10.386, 20.693], [5.245, 3.385, 22.916], [5.244, 10.388, 22.924], [10.496, 6.889, 22.919], [2.473, 1.636, 24.675], [10.17, 5.141, 24.735], [2.674, 10.436, 20.568], [3.897, 8.755, 20.634], [9.025, 6.886, 24.312], [6.36, 1.638, 23.214], [10.168, 1.631, 24.73], [9.024, 3.386, 24.317], [6.05, 4.955, 17.254], [2.52, 3.389, 22.723], [2.834, 3.386, 20.626], [5.356, 5.076, 19.349], [7.775, 3.386, 22.731], [3.934, 1.564, 20.838], [10.496, 3.39, 22.927], [1.36, 1.7, 21.028], [10.703, 8.445, 19.246], [10.49, 10.386, 22.914], [7.729, 8.635, 24.681], [8.012, 3.369, 20.561], [2.52, 10.383, 22.722], [2.524, 6.885, 22.722], [5.304, 1.656, 19.293], [8.055, 6.871, 20.581], [4.914, 1.64, 24.735], [5.426, 8.445, 19.31], [3.772, 6.884, 24.31], [3.232, 1.192, 16.095], [10.641, 5.171, 19.399], [2.824, 6.888, 20.594], [6.712, 6.873, 19.118], [1.393, 5.178, 21.063], [1.105, 10.433, 19.195], [1.111, 5.14, 23.208], [3.608, 4.811, 14.727], [2.477, 8.638, 24.679], [1.668, 9.828, 15.302], [1.37, 8.616, 21.029], [9.023, 10.385, 24.311], [7.726, 1.64, 24.69], [10.023, 9.438, 15.472], [6.614, 8.555, 21.088], [4.916, 5.131, 24.73], [1.109, 8.639, 23.204], [6.358, 8.637, 23.21], [9.15, 5.128, 20.879], [6.588, 1.651, 21.078], [9.423, 3.521, 19.023], [9.464, 6.826, 19.075], [5.24, 10.25, 14.679], [1.476, 3.474, 19.135], [1.494, 6.888, 19.089], [3.242, 0.357, 14.282], [9.896, 0.71, 14.633], [3.097, 4.99, 17.227], [6.433, 10.324, 19.223], [6.666, 3.274, 19.128], [1.792, 5.046, 16.132], [1.993, 0.188, 17.182], [6.574, 4.776, 14.474], [10.885, 5.187, 17.201], [3.614, 10.703, 18.686], [7.404, 4.758, 16.15], [4.974, 5.706, 14.17], [6.182, 10.151, 16.219], [10.94, 1.539, 17.16], [8.369, 6.154, 16.23], [10.04, 2.52, 15.174], [5.435, 8.888, 17.218], [1.867, 7.873, 12.736], [4.858, 5.944, 12.373], [5.01, 7.22, 14.943], [8.426, 3.262, 16.227], [7.92, 9.73, 15.932], [10.69, 1.921, 19.211], [4.224, 6.812, 19.061], [1.303, 3.516, 15.247], [1.717, 6.614, 15.101], [6.005, 1.181, 17.063]]}, "run_times": ["melt and quench of 2 cells with the learned potential PET-MAD, 64 runs (172 atoms): 2,809 to 6,011 s each on 4 vCPUs (AMD EPYC, Intel Xeon).", "r²SCAN relaxation, 128 runs (172 atoms): 131 to 934 s each on 16 vCPUs (AMD EPYC, Intel Xeon).", "HSE06 single point, 4 runs (172 atoms): 763 to 1,164 s each on 16 vCPUs (Intel Xeon)."]}